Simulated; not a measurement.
{"material": "amorphous SiO₂/largely crystalline HfO₂ with an oxide layer of 75% Al and 25% Ge", "family": "dipole layers between amorphous silica and largely crystalline hafnia", "design": {"dopant": "Ge", "codopant": "Al", "share": 75}, "added_cations_1e14_per_cm2": {"Al": 5.44, "Ge": 1.81}, "method": "Learned potentials made this structure. NEP89 quenched the two films, and PET-MAD relaxed them, and then, with every mass set to 25 u, melted the middle of the stack at 5000 K, held it at 3200 K for 4.5 ps, cooled it to 1400 K in 9 ps and then to 100 K, and relaxed it. r²SCAN at 500 eV (PAW, Γ point, dipole correction) then relaxed it for up to 12 steps, towards 0.12 eV/Å. Atoms tagged 0 stayed where the potentials put them, and those tagged 2 moved as one body. The undoped stacks' and crystalline oxides' values were calculated beforehand in the DFT code, with the same PAW files. A threshold shift is the vacuum step of a blank, which is the same stack with a layer of HfO₂, less this stack's.", "check_against_measurements": "This method missed its check: for six elements, differences between mean shifts were 0.32 V off, where 0.25 was allowed and predicting no change gives 0.44. That supports a large change's direction, and not its size. The other quantities are unchecked. Measured with Al alone, in other stacks: +40 mV for each 10¹⁴/cm² (Suarez-Segovia et al., IEEE Electron Device Letters), and +0.12 V for 0.56 nm of its oxide (Zheng et al., IEEE Transactions on Electron Devices, 2022). No measured shift was compared for Ge.", "limits": "There is no silicon channel, gate metal or fixed charge, and the layer was put at the interface by hand. The potentials have no explicit long-range electrostatics. PET-MAD's energies favour large dipoles more than r²SCAN's do, so it probably exaggerates differences between layers. The slab's free faces can set its gap. The melt's height is fixed by an assumed volume for each oxide, which the added thickness mostly repeats.", "note": "This is one small glass. Its step scatters from glass to glass by 0.6 to 1.2 V, depending on the layer, so only the mean of many is a prediction. A state's shares are as the DFT code divides it among the atoms, and another division would give other shares.", "zero_of_the_shifts": "The blank only adds HfO₂ to HfO₂, which should shift nothing, yet its vacuum step lies 0.26 ± 0.05 V from that of the stack with no layer, for an unknown cause. So the zero of these shifts is unsure by about that much, and those from the blank were mostly more negative than the measured ones.", "threshold_shift_of_all_cells_V": {"mean": 0.224, "standard_error": 0.083, "cells": 125, "mean_from_the_stack_with_no_layer": 0.476}, "r2SCAN": {"vacuum_step_hafnia_less_silica_eV": -2.107, "slab_gap_eV": 4.003, "highest_filled_state_shares": {"O": 0.95, "Si": 0.01, "Hf": 0.01, "Ge": 0.0, "Al": 0.03}, "lowest_empty_state_shares": {"O": 0.38, "Si": 0.0, "Hf": 0.61, "Ge": 0.0, "Al": 0.0}, "threshold_shift_V": 0.481, "largest_force_left_eV_per_angstrom": 0.085, "dopants": {"Al": {"effective_coordination_number": 3.98, "oxygen_bond_angstrom": 1.774, "share_of_its_oxygens_on_Si": 0.45, "share_of_its_oxygens_on_Hf": 0.45}, "Ge": {"effective_coordination_number": 3.95, "oxygen_bond_angstrom": 1.752, "share_of_its_oxygens_on_Si": 0.25, "share_of_its_oxygens_on_Hf": 0.5}}, "Si_O_Si_bridges": 41, "oxygens_on_one_Si": 14, "O_O_bonds": 0}, "structure_from_the_learned_potentials": {"cell_angstrom": [10.5, 10.5, 29.0], "elements": "O Si O O O O O O O O O O O Si Si Si O O Si Si O O O O Si Si O Si Si O Si O Si O O O O Si O Si Si O O O Si O O O O O Si O O O O O O O Si O Si O Si O O Si Si Si Si O O O O Hf O O O Hf O O O Hf O O Hf O O Hf Hf O O Hf O O O O Hf O O O O Hf Hf O Hf O Hf Hf O Hf O O O Hf O O Hf O O Hf O O O Hf Hf O Hf O O O O Hf Hf O O Hf O O O O O Hf O O Ge O O O O O Al Al Ge O Al Al O O Al O O O Al O O", "tags": "100110001110111100110010000011100110110001111101011010011110000111001100121121222111221122211111122121222221211212221121221121112212211221112221111111111111111111111", "positions_angstrom": [[7.168, 8.152, 11.803], [8.002, 7.991, 6.319], [7.133, 3.147, 7.69], [7.928, 6.477, 9.713], [10.436, 3.975, 15.919], [8.863, 3.274, 5.782], [6.727, 7.056, 5.932], [1.797, 2.548, 8.769], [9.725, 8.124, 12.735], [5.951, 4.551, 13.295], [2.905, 5.944, 11.287], [3.029, 1.208, 6.855], [2.407, 10.498, 10.49], [5.96, 0.874, 11.441], [9.722, 4.09, 11.866], [4.884, 4.941, 14.483], [7.755, 9.486, 5.657], [6.931, 1.698, 5.433], [6.567, 3.766, 12.02], [3.072, 6.626, 12.763], [6.109, 5.636, 8.065], [7.339, 0.576, 7.794], [10.237, 3.83, 10.343], [2.779, 5.827, 8.671], [5.842, 5.8, 6.478], [6.678, 1.872, 8.56], [9.803, 2.257, 8.238], [6.895, 0.259, 6.235], [3.658, 9.677, 9.941], [9.666, 9.526, 15.056], [10.448, 6.786, 13.236], [10.271, 7.116, 8.45], [10.006, 3.238, 6.919], [2.78, 1.843, 12.316], [4.334, 1.021, 14.807], [5.298, 10.439, 6.237], [6.365, 4.493, 10.566], [8.722, 1.432, 16.106], [10.113, 4.796, 7.365], [2.876, 5.554, 7.071], [8.895, 7.682, 9.109], [6.904, 1.478, 10.16], [9.594, 1.559, 14.673], [4.942, 10.303, 10.735], [8.613, 8.86, 11.77], [0.973, 0.119, 12.897], [8.03, 8.326, 7.904], [5.746, 2.344, 12.132], [1.516, 6.285, 6.486], [4.181, 7.813, 12.738], [1.659, 0.862, 11.647], [4.183, 9.732, 8.403], [6.032, 10.418, 12.846], [0.881, 2.665, 6.27], [4.234, 6.1, 6.347], [9.202, 8.748, 10.255], [1.551, 6.998, 13.275], [3.112, 8.169, 10.026], [3.491, 6.61, 9.937], [3.01, 3.944, 6.878], [10.464, 6.344, 7.026], [6.355, 4.455, 5.663], [4.367, 0.51, 7.441], [8.189, 3.622, 12.161], [0.44, 1.47, 10.728], [6.438, 5.835, 9.629], [2.219, 2.569, 7.189], [7.271, 3.165, 6.077], [0.323, 2.522, 9.526], [5.121, 6.675, 10.061], [9.401, 7.14, 6.02], [5.075, 1.674, 8.343], [6.272, 9.512, 18.746], [9.247, 10.1, 23.139], [0.587, 10.165, 19.754], [7.974, 2.843, 16.371], [5.747, 8.636, 21.745], [9.134, 5.274, 19.61], [2.247, 0.859, 21.559], [2.248, 3.384, 21.747], [7.498, 0.893, 23.515], [4.033, 8.635, 18.23], [5.516, 1.94, 17.825], [7.229, 4.574, 19.758], [7.496, 7.517, 22.035], [3.995, 6.144, 23.506], [2.289, 9.948, 17.863], [5.551, 0.746, 19.518], [2.247, 10.101, 23.14], [3.998, 8.952, 23.566], [9.245, 0.853, 21.556], [5.839, 10.37, 15.05], [3.783, 4.739, 18.992], [4.911, 9.122, 16.408], [0.621, 2.062, 19.826], [7.446, 1.595, 19.706], [7.241, 3.175, 18.154], [3.997, 0.894, 23.51], [2.247, 8.634, 21.748], [8.688, 10.351, 12.37], [5.748, 6.11, 21.554], [2.167, 5.959, 19.349], [3.997, 2.269, 22.04], [9.247, 3.379, 21.75], [5.747, 4.853, 23.136], [7.494, 3.703, 23.565], [3.996, 7.52, 22.037], [0.542, 3.401, 18.024], [7.496, 8.951, 23.562], [4.118, 3.381, 17.409], [9.875, 6.533, 14.794], [0.498, 3.7, 23.565], [4.038, 7.196, 19.927], [5.748, 10.102, 23.139], [9.249, 8.63, 21.747], [0.494, 6.142, 23.515], [9.474, 0.876, 19.385], [2.399, 7.478, 18.031], [9.25, 6.103, 21.554], [2.313, 0.839, 19.381], [2.241, 6.108, 21.556], [3.998, 3.703, 23.565], [9.05, 9.408, 18.612], [0.723, 8.676, 18.374], [0.496, 7.514, 22.04], [9.171, 3.199, 18.899], [5.58, 5.82, 19.304], [1.848, 2.318, 15.002], [0.498, 8.95, 23.567], [7.496, 6.144, 23.507], [3.995, 2.03, 19.956], [2.247, 4.852, 23.138], [7.496, 2.266, 22.041], [0.605, 4.639, 19.708], [1.479, 5.151, 17.437], [0.497, 2.265, 22.039], [5.747, 3.386, 21.745], [9.248, 5.483, 17.694], [3.514, 5.43, 13.761], [5.508, 7.156, 17.819], [5.75, 0.86, 21.558], [9.247, 4.851, 23.139], [0.495, 0.891, 23.511], [0.514, 7.294, 19.853], [0.309, 2.905, 14.592], [9.926, 5.65, 12.222], [5.831, 4.5, 17.684], [6.297, 8.466, 14.458], [7.579, 7.153, 19.665], [10.467, 7.578, 16.896], [5.789, 8.541, 12.759], [3.179, 1.948, 13.992], [7.603, 8.427, 18.412], [2.337, 2.404, 17.903], [9.254, 8.052, 15.722], [0.022, 5.777, 16.469], [7.502, 0.395, 15.974], [4.328, 3.689, 15.416], [9.916, 10.426, 13.625], [0.202, 3.341, 12.932], [5.526, 6.067, 15.378], [3.95, 10.008, 19.707], [5.938, 7.587, 16.039], [7.689, 7.914, 16.673], [9.808, 1.268, 17.348]]}, "structure_after_r2SCAN": {"cell_angstrom": [10.5, 10.5, 29.0], "elements": "O Si O O O O O O O O O O O Si Si Si O O Si Si O O O O Si Si O Si Si O Si O Si O O O O Si O Si Si O O O Si O O O O O Si O O O O O O O Si O Si O Si O O Si Si Si Si O O O O Hf O O O Hf O O O Hf O O Hf O O Hf Hf O O Hf O O O O Hf O O O O Hf Hf O Hf O Hf Hf O Hf O O O Hf O O Hf O O Hf O O O Hf Hf O Hf O O O O Hf Hf O O Hf O O O O O Hf O O Ge O O O O O Al Al Ge O Al Al O O Al O O O Al O O", "tags": "100110001110111100110010000011100110110001111101011010011110000111001100121121222111221122211111122121222221211212221121221121112212211221112221111111111111111111111", "positions_angstrom": [[7.23, 8.323, 11.663], [8.002, 7.991, 6.319], [7.133, 3.147, 7.69], [7.934, 6.502, 9.736], [10.659, 4.166, 15.739], [8.863, 3.274, 5.782], [6.727, 7.056, 5.932], [1.797, 2.548, 8.769], [9.776, 8.296, 12.672], [6.0, 4.712, 13.179], [3.001, 5.963, 11.273], [3.029, 1.208, 6.855], [2.397, 10.585, 10.369], [5.958, 0.967, 11.397], [9.775, 4.27, 11.743], [4.979, 5.108, 14.394], [7.755, 9.486, 5.657], [6.931, 1.698, 5.433], [6.628, 3.863, 11.959], [3.152, 6.744, 12.697], [6.109, 5.636, 8.065], [7.339, 0.576, 7.794], [10.252, 3.94, 10.23], [2.779, 5.827, 8.671], [5.842, 5.8, 6.478], [6.678, 1.872, 8.56], [9.803, 2.257, 8.238], [6.895, 0.259, 6.235], [3.653, 9.711, 9.928], [9.854, 9.752, 14.967], [10.526, 6.941, 13.072], [10.271, 7.116, 8.45], [10.006, 3.238, 6.919], [2.91, 1.94, 12.176], [4.503, 1.179, 14.685], [5.298, 10.439, 6.237], [6.361, 4.524, 10.5], [8.914, 1.614, 15.894], [10.113, 4.796, 7.365], [2.876, 5.554, 7.071], [8.895, 7.682, 9.109], [6.926, 1.511, 10.145], [9.751, 1.752, 14.452], [4.913, 10.382, 10.74], [8.679, 9.012, 11.668], [1.128, 0.21, 12.824], [8.03, 8.326, 7.904], [5.816, 2.441, 12.109], [1.516, 6.285, 6.486], [4.266, 7.925, 12.663], [1.75, 0.973, 11.558], [4.183, 9.732, 8.403], [6.121, 10.517, 12.76], [0.881, 2.665, 6.27], [4.234, 6.1, 6.347], [9.28, 8.809, 10.176], [1.623, 7.167, 13.118], [3.093, 8.204, 10.043], [3.507, 6.649, 9.904], [3.01, 3.944, 6.878], [10.464, 6.344, 7.026], [6.355, 4.455, 5.663], [4.367, 0.51, 7.441], [8.258, 3.777, 12.093], [0.461, 1.595, 10.756], [6.44, 5.882, 9.606], [2.219, 2.569, 7.189], [7.271, 3.165, 6.077], [0.325, 2.581, 9.502], [5.138, 6.757, 10.01], [9.401, 7.14, 6.02], [5.075, 1.674, 8.343], [6.523, 9.716, 18.549], [9.516, 10.334, 22.903], [0.844, 10.379, 19.515], [8.203, 3.047, 16.15], [6.015, 8.87, 21.51], [9.393, 5.476, 19.406], [2.515, 1.093, 21.323], [2.516, 3.618, 21.511], [7.766, 1.127, 23.279], [4.272, 8.837, 18.05], [5.793, 2.126, 17.603], [7.492, 4.781, 19.559], [7.764, 7.752, 21.799], [4.264, 6.378, 23.27], [2.552, 10.158, 17.641], [5.822, 0.957, 19.289], [2.516, 10.335, 22.904], [4.267, 9.186, 23.33], [9.514, 1.087, 21.32], [6.012, 10.529, 14.9], [4.022, 4.958, 18.826], [5.112, 9.276, 16.234], [0.871, 2.273, 19.602], [7.709, 1.81, 19.487], [7.504, 3.393, 17.937], [4.266, 1.128, 23.274], [2.516, 8.868, 21.512], [8.787, 10.505, 12.26], [6.016, 6.344, 21.318], [2.402, 6.172, 19.116], [4.265, 2.503, 21.804], [9.515, 3.613, 21.514], [6.016, 5.087, 22.9], [7.762, 3.937, 23.329], [4.264, 7.754, 21.801], [0.788, 3.603, 17.801], [7.764, 9.186, 23.326], [4.368, 3.553, 17.296], [10.003, 6.681, 14.636], [0.767, 3.934, 23.329], [4.291, 7.421, 19.712], [6.016, 10.336, 22.903], [9.517, 8.865, 21.511], [0.763, 6.376, 23.279], [9.724, 1.088, 19.155], [2.646, 7.687, 17.805], [9.519, 6.337, 21.318], [2.562, 1.046, 19.147], [2.51, 6.342, 21.32], [4.266, 3.937, 23.329], [9.292, 9.618, 18.393], [0.975, 8.89, 18.131], [0.765, 7.748, 21.804], [9.428, 3.403, 18.682], [5.831, 6.014, 19.11], [1.991, 2.459, 14.823], [0.766, 9.184, 23.331], [7.765, 6.378, 23.271], [4.265, 2.269, 19.703], [2.515, 5.086, 22.902], [7.764, 2.5, 21.805], [0.858, 4.848, 19.494], [1.701, 5.372, 17.226], [0.766, 2.5, 21.803], [6.015, 3.62, 21.509], [9.466, 5.694, 17.496], [3.566, 5.602, 13.765], [5.781, 7.358, 17.652], [6.018, 1.094, 21.322], [9.516, 5.085, 22.903], [0.763, 1.125, 23.275], [0.774, 7.524, 19.625], [0.474, 3.087, 14.408], [9.962, 5.851, 12.031], [6.069, 4.699, 17.51], [6.489, 8.601, 14.307], [7.854, 7.378, 19.469], [10.703, 7.769, 16.677], [5.87, 8.65, 12.653], [3.319, 2.036, 13.848], [7.846, 8.631, 18.202], [2.565, 2.597, 17.69], [9.455, 8.234, 15.534], [0.231, 5.968, 16.267], [7.676, 0.598, 15.794], [4.488, 3.84, 15.319], [10.045, 10.579, 13.484], [0.34, 3.605, 12.782], [5.666, 6.232, 15.252], [4.206, 10.243, 19.492], [6.149, 7.744, 15.871], [7.911, 8.093, 16.485], [10.022, 1.465, 17.118]]}, "run_times": ["melt and quench of 2 cells with the learned potential PET-MAD, 64 runs (165 atoms): 2,256 to 6,742 s each on 4 vCPUs (AMD EPYC, Intel Xeon).", "r²SCAN relaxation, 128 runs (165 atoms): 96 to 715 s each on 16 vCPUs (AMD EPYC, Intel Xeon).", "HSE06 single point, 4 runs (165 atoms): 383 to 537 s each on 16 vCPUs (AMD EPYC)."]}